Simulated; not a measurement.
{"series": "NbF5* → NbF4* + F* on NbSi₂(10-12)", "what_changes": "the layer that covers the face", "about": "These values are gathered from the members' own records, and the series may have further members that aren't given here. A pair of members is compared in the methods that have both. The methods disagree on it if two put it in opposite orders, each by more than any stated margin, and it's otherwise too close to tell if one is within that margin. Signs are counted likewise. A percentage is null where the mean size is within the margin. Agreement between methods doesn't show that they're right.", "quantities": [{"quantity": "the top above the free molecule, in eV", "methods_and_checks": ["Plane-wave PAW DFT. rev-vdW-DF2 made the structures and vibrations, from starts that learned potentials proposed, and r²SCAN+rVV10, optB88-vdW and RPBE are single points on those structures. optB88-vdW is close kin to rev-vdW-DF2, so their agreement shows little. RPBE has no dispersion, so it binds large fragments too weakly, to the slab and to each other. A star marks what is adsorbed. Energies are electronic, with no zero-point energy unless they say so. PET-MAD ran with D3 dispersion. A covered cell keeps its whole layer, and no barrier to getting through that is counted. Against 15 barriers of small molecules on Ru, Rh, Ir and NiAl, derived from measurements (three are those of functionals that match molecular beams, one of them RPBE), the mean absolute error was 0.41 eV (46% of the mean size) in rev-vdW-DF2, 0.50 (55%) in r²SCAN+rVV10, 0.35 (39%) in optB88-vdW and 0.16 (18%) in RPBE. On average rev-vdW-DF2 put the 7 from the gas 0.56 eV (77%) too low, the 5 splittings on the surface 0.29 eV (31%) too low and the 3 recombinations 0.28 eV (22%) too high. In rev-vdW-DF2, 29 differences between them of over 0.2 eV (0.87 on average) were 58% off, and 86% had the right sign. So rev-vdW-DF2 missed our pass mark (0.2 eV and 25%, with differences under 50% off and 85% right in sign). RPBE met it. Trends between faces are barely tested. No measured case had a halogen, a precursor or a large ligand, or was on Mo or a silicide. That check is of clean faces. Among spectators only two values were checked, water's binding among O on Ru and CO's barrier to burning among O on Rh (with 0.44 of a layer, against the measured 0.5), and the mean absolute error was 0.18 eV (20% of the mean size) in rev-vdW-DF2, 0.33 (37%) in r²SCAN+rVV10, 0.18 (21%) in optB88-vdW and 0.27 (30%) in RPBE. These are too few for a pass."], "members": [{"member": "none", "rev-vdW-DF2": -0.7, "r²SCAN+rVV10": -0.99, "optB88-vdW": -0.77, "RPBE": 0.63}, {"member": "N(CH3)2*, 5 in the cell, or 3.3 a nm²", "note": "Its own record lists doubts.", "rev-vdW-DF2": -0.88, "r²SCAN+rVV10": -1.26, "optB88-vdW": -1.06, "RPBE": 0.84}, {"member": "I*, 8 in the cell, or 5.2 a nm²", "note": "The saddle's mode hardly changes the reacting Nb–F distance, so it's mainly another motion, such as a turn, a slide or an approach to the slab. Its own record lists doubts.", "rev-vdW-DF2": -0.16, "r²SCAN+rVV10": -0.26, "optB88-vdW": -0.31, "RPBE": 0.33}, {"member": "CH3*, 10 in the cell, or 6.5 a nm²", "note": "On the lowest proposed path DFT couldn't converge this step's saddle, so the barrier is only an estimate, which may be too high or too low. Its own record lists doubts. ", "rev-vdW-DF2": 0.61, "r²SCAN+rVV10": 0.39, "optB88-vdW": 0.36, "RPBE": 2.45}, {"member": "Cl*, 12 in the cell, or 7.8 a nm²", "note": "Its own record lists doubts. ", "rev-vdW-DF2": 0.0, "r²SCAN+rVV10": -0.34, "optB88-vdW": -0.07, "RPBE": 1.26}, {"member": "H*, 15 in the cell, or 9.8 a nm²", "note": "Its own record lists doubts. ", "rev-vdW-DF2": -0.11, "r²SCAN+rVV10": -0.24, "optB88-vdW": -0.2, "RPBE": 1.16}, {"member": "F*, 21 in the cell, or 13.7 a nm²", "note": "On the lowest proposed path DFT found no saddle, and its products relaxed straight back to the reactants. The path may rise further, so the barrier is a lower bound for it. Its own record lists doubts. ", "rev-vdW-DF2": 2.31, "r²SCAN+rVV10": 1.64, "optB88-vdW": 2.07, "RPBE": 4.59}, {"member": "Si*, 21 in the cell, or 13.7 a nm²", "note": "Its own record lists doubts. ", "rev-vdW-DF2": -0.79, "r²SCAN+rVV10": -1.06, "optB88-vdW": -0.94, "RPBE": -0.25}, {"member": "Nb*, 26 in the cell, or 16.9 a nm²", "note": "On the lowest proposed path DFT couldn't converge this step's saddle, so the barrier is only an estimate, which may be too high or too low. Its own record lists doubts.", "rev-vdW-DF2": -4.89, "r²SCAN+rVV10": -5.52, "optB88-vdW": -5.11, "RPBE": -3.4}], "agreement": {"margin": 0.05, "all methods but RPBE": {"on_each_member's_sign": {"agree": 8, "disagree": 0, "too_close_to_tell": 1}, "on_each_pair's_order": {"agree": 33, "disagree": 2, "too_close_to_tell": 1}}, "all methods": {"on_each_member's_sign": {"agree": 4, "disagree": 5}, "on_each_pair's_order": {"agree": 29, "disagree": 6, "too_close_to_tell": 1}}, "r²SCAN+rVV10 against rev-vdW-DF2": {"on_each_member's_sign": {"agree": 8, "disagree": 0, "too_close_to_tell": 1}, "on_each_pair's_order": {"agree": 33, "disagree": 2, "too_close_to_tell": 1}, "mean_difference": -0.337, "mean_absolute_difference_as_percent_of_the_mean_size": 29.0, "mean_absolute_difference_in_changes_between_members_as_percent_of_their_mean_size": 11.8}, "optB88-vdW against rev-vdW-DF2": {"on_each_member's_sign": {"agree": 8, "disagree": 0, "too_close_to_tell": 1}, "on_each_pair's_order": {"agree": 35, "disagree": 0, "too_close_to_tell": 1}, "mean_difference": -0.158, "mean_absolute_difference_as_percent_of_the_mean_size": 13.6, "mean_absolute_difference_in_changes_between_members_as_percent_of_their_mean_size": 4.3}, "RPBE against rev-vdW-DF2": {"on_each_member's_sign": {"agree": 4, "disagree": 4, "too_close_to_tell": 1}, "on_each_pair's_order": {"agree": 31, "disagree": 4, "too_close_to_tell": 1}, "mean_difference": 1.36, "mean_absolute_difference_as_percent_of_the_mean_size": 116.9, "mean_absolute_difference_in_changes_between_members_as_percent_of_their_mean_size": 34.4}}}]}